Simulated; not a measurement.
{"formula": "Pt2Si", "space_group": "P-62m", "property": "electron–phonon coupling and superconductivity", "method": {"name": "An attempt at harmonic phonons and their coupling to the electrons by linear response in PBEsol, with spin–orbit coupling", "program": "dft", "known_error": "In our tests on 11 heavy superconductors it gave 0.4 to 3.4 times the measured transition temperatures, and typically 0.8 times."}, "notes": ["The second relaxation has no spin–orbit coupling.", "It's in PBEsol since the DFT code's linear response in r²SCAN doesn't take spin–orbit coupling.", "The remaining notes are on the crystal's structure and ground state.", "A real form can lie above another if it is made at high pressure or temperature. DFT can also misrank two forms, as r²SCAN puts rutile above anatase, and hcp Co above bcc."], "structure": {"cell": {"a": 6.473, "c": 3.612}, "sites": [["Pt", "3f", 0.3814, 0, 0], ["Pt", "3g", 0.7238, 0, 0.5], ["Si", "1a", 0, 0, 0], ["Si", "2d", "1/3", "2/3", 0.5]], "relaxed_in": "r²SCAN", "starting_structure": "a calculated one from the Materials Project"}, "values": {"electron_phonon_coupling_lambda": null, "superconducting_temperature_K": null}, "ground_state": {"method": "r²SCAN", "program": "dft", "energy_above_hull_meV_per_atom": 122, "magnetic_order": "none"}, "notes_on_the_results": {"notes": ["No value is given. In PBEsol it has an imaginary harmonic phonon, of 2.5i meV at q = (0.5, 0, 0) in the reciprocal axes of the cell that is given. The crystal may distort, or be held by its atoms' own motion, or the functional may be wrong. A mode this small can also come from too few k-points. In that phonon, Pt has 88% of the atoms' mean square displacement and Si 12%. That displacement is 100% in the plane of a and b. Of the mean square motion between Pt and its nearest neighbours (Si), 37% is along the bonds and the rest across them. The run stops at the first phonon past about 2.5i meV, so any that it hadn't reached may be more strongly imaginary. For the linear response, the crystal was first relaxed again in PBEsol, where its volume is 1.4% smaller.", "The remaining notes are on the crystal's structure and ground state.", "The crystal lies 122 meV per atom above another structure of this formula, a measured one (COD 1539010) in space group I4/mmm."]}, "run_times": {"this_property": ["PBEsol single point, 2 runs (9 atoms): 4 s (112 k-points) and 12 s (896 k-points) on 4 vCPUs (AMD EPYC).", "PBEsol relaxation (9 atoms, 360 k-points, 5 steps): 12 s on 4 vCPUs (AMD EPYC).", "PBEsol+SOC DFPT electron–phonon coupling with its ground state, Boltzmann resistivity and Eliashberg equations, stopped early after an imaginary phonon (9 atoms, 432 k-points, 16-point q-mesh): 8.7 min on 60 vCPUs (AMD EPYC).", "Together these used 8.7 vCPU-hours."]}}